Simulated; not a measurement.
{"property": "core-level binding energies and their shifts (XPS)", "surface": "bare Si(100), with buckled dimers (p(2×2))", "species": "EtCOOH (propionic acid), adsorbed whole. 1 of its O is bonded to 1 Si of the surface; 1 of its C is bonded to 1 Si of the surface.", "structure_from": "r²SCAN+rVV10 in our DFT code relaxed it, after a search with a learned potential. It's the lowest structure found in which the adsorbate stays whole, and its reactions, which may lead lower, weren't searched for. In that functional it lies at -1.67 eV from the clean slab and the free adsorbate.", "series": ["Core levels after adsorption of the carboxylic acids, RCOOH, on bare Si(100), with buckled dimers (p(2×2)), changing the group R", "Core levels after adsorption of ethyl compounds, EtX, on bare Si(100), with buckled dimers (p(2×2)), changing the head group X", "Core levels after adsorption of EtCOOH on Si(100), changing how the surface is ended"], "slab": "The slab was cut from the bulk crystal, with 7 atomic layers and an H-capped back. The lowest 2 layers and their H are held. Here its cell has 56 Si, 22 H, 3 C and 2 O in all, on 1.18 nm², which makes 0.85 of the added species per nm². The p(2×2) buckling stands in for the real face's closely related c(4×2).", "definition": "A binding energy is the energy that takes one electron out of that atom's core shell, with the other electrons relaxed and the nuclei held, as in the main line of an X-ray photoelectron spectrum (XPS). It counts from the clean face's vacuum level, with the substrate's own lines held where they are on the clean face, as spectra are aligned in practice. A measured spectrum counts from the sample's Fermi level, and so lies several eV lower, so it's the distances between the lines here, the substrate's included, that compare with one. A shift is this line less the other, so that a positive one is a higher binding energy. Its initial-state part is the change in the depth of the shell's Kohn–Sham level without a hole, and its final-state part is the rest, which is negative where the hole is better screened. Satellites, multiplets and vibrations are left out.", "method": "Plane-wave PAW DFT in VASP 6.6.1, in r²SCAN, HSE06 and PBEsol, all on that one structure, with a cutoff of 450 eV, real-space projectors, Gaussian smearing of 0.05 eV, a shifted 2×2 mesh, and the Coulomb kernel cut off across the vacuum. The PAW files are Si_GW, H, C and O. Each energy is the difference of two self-consistent total energies, with and without the hole (ΔSCF). The hole is spherical and has no spin, and the rest of the core is frozen. The runs have no spin. The electron leaves the slab. Our own classical correction turns the thin slab, with a hole in every cell, into a thick solid with one hole. It treats the hole as a charge in a layered dielectric (after Komsa and Pasquarello, Phys. Rev. Lett. 110, 095505, 2013), whose permittivity is the slab's own answer to a field in r²SCAN. With a hole the bands' fillings are held, with few or no empty bands, so VASP's warnings of too few bands and of their order are expected. The energy is minimised until a step gains under 3 meV, or for at most 16 steps (twice, if those still gain over 30), in PBEsol from the ground state's orbitals, and then in each other functional from the last one's. That aims at the state which grows out of the ground state, though where the hole pulls an empty level down, electrons can drift into it. HSE06 took one point of that mesh, plus r²SCAN's change from there to the whole mesh. Charges are Bader's, from critic2, and count the hole's own. They're only a rough guide to a shift, since a hole makes its atom's basin swell, and the border between two atoms of one element moves easily. So a species' gain of Bader electrons overstates what the hole draws from the slab, most of all where its atom is bonded to the surface. A bond here is a distance within about 0.4 Å of the sum of two covalent radii.", "scale": "The calculation gives only differences, so each functional is made to match one measured line of each element, which no shift depends on: O 1s at 539.9 eV in H2O gas (as given by Ozaki et al., 2016); C 1s at 290.84 eV in CH4 gas (as given by Wang and Chong, 2025); Si 2p3/2 at 107.1 eV in SiH4 gas (our estimate from the 107.3 eV that Ozaki et al., 2016 give for Si 2p, which we take for the doublet's centre).", "known_errors": "Our lab check was on bare and ended faces of Si, Ge, diamond and SiC, small organic molecules on Si and Ge, and bare III–V faces. r²SCAN missed 31 measured shifts between two lines of one element in one sample by 0.12 eV on average, or 25% of their mean size (HSE06 by 0.12 eV and PBEsol by 0.14 eV), and by 0.6 at most, and had the right sign in 24 of the 25 of 0.2 eV or more. It missed 6 distances between lines of unlike elements by 0.17 eV on average, or 0.06% (HSE06 by 0.16 eV and PBEsol by 0.24 eV), and by 0.3 at most. In a change of those from one species or surface to another it missed by 0.23 eV, or 25% of the changes' mean size. That met our own marks. On the molecules by which we chose the PAW files, r²SCAN's shifts differed on average from those of all-electron PySCF, whose whole core relaxes, by 0.03 eV for O (2%; 8 molecules; 0.05 eV in the final-state part alone), 0.05 eV for C (1%; 10 molecules; 0.03 eV in the final-state part alone) and 0.18 eV for Si (7%; 6 molecules; 0.11 eV in the final-state part alone). In tests on a few insulators and semiconductors, a line moved by 0.03 eV on average and 0.16 at most with the holes twice as far apart, at the same coverage (21 holes, in PBEsol); by 0.03 eV on average and 0.10 at most with a thicker slab (9 holes, in PBEsol); by 0.01 eV on average and 0.08 at most with a finer k-mesh (15 holes, in PBEsol); by 0.03 eV on average and 0.13 at most with a cutoff of 600 eV and exact projectors (9 holes, in r²SCAN). No shift of a surface species from a free molecule was checked against measurements, and such a one also has the error of the face's vacuum level. The lines are for this coverage, and include the field of the species in the other cells. In three PBEsol tests outside metals, a quarter of the coverage moved a line by 0.14 to 0.37 eV, or 14 to 27% of the species' change to the vacuum level. A line also depends on its structure: bonds 0.02 Å shorter moved one molecule's Hf 4f by 0.22 eV.", "substrate": {"about": "Its own lines are of a hole on one atom near the clean slab's middle, which is only 4 Å under its outermost atoms, moved by their initial-state shifts to the mean of that element's atoms there.", "binding_energy_eV": {"Si 2p3/2": {"r²SCAN": 104.24, "HSE06": 104.29, "PBEsol": 104.34}}, "standard_deviation_of_those_atoms'_levels_in_r²SCAN_eV": {"Si": 0.17}, "electronic_permittivity_in_the_slab's_middle_in_r²SCAN": 12.6, "change_of_the_vacuum_level_from_the_clean_face's_in_r²SCAN_eV": -0.03}, "lines": [{"line": "O 1s", "atom": "O1", "which_is": "O in EtCOOH, bonded to C, and to Si of the surface", "atoms_like_it_with_itself": 1, "bond_lengths_ang": {"C": [1.44], "surface Si": [1.7]}, "height_over_the_clean_face's_outermost_heavy_atom_ang": 1.3, "binding_energy_eV": {"r²SCAN": 536.13, "HSE06": 536.04, "PBEsol": 536.22}, "shifts": [{"from": "free EtCOOH's O bonded to C", "eV": {"HSE06": -2.02, "PBEsol": -1.91}, "initial-state_part_in_r²SCAN_eV": 0.93, "final-state_part_in_r²SCAN_eV": -2.86}], "in_r²SCAN": {"bader_charge_without_and_with_the_hole_e": [-1.34, -0.8], "species'_gain_of_bader_electrons_with_the_hole": 0.37, "correction_for_the_hole's_images_already_included_eV": 2.55}}, {"line": "C 1s", "atom": "C2", "which_is": "C in EtCOOH, bonded to 2 O and C, and to Si of the surface", "atoms_like_it_with_itself": 1, "bond_lengths_ang": {"O": [1.39, 1.44], "C": [1.51], "surface Si": [2.03]}, "height_over_the_clean_face's_outermost_heavy_atom_ang": 1.5, "binding_energy_eV": {"r²SCAN": 291.61, "HSE06": 291.65, "PBEsol": 291.65}, "shifts": [{"from": "free EtCOOH's C bonded to 2 O and C", "eV": {"r²SCAN": -3.36, "HSE06": -3.55, "PBEsol": -3.22}, "initial-state_part_in_r²SCAN_eV": 0.01, "final-state_part_in_r²SCAN_eV": -3.37}], "in_r²SCAN": {"bader_charge_without_and_with_the_hole_e": [0.54, -0.25], "species'_gain_of_bader_electrons_with_the_hole": 0.47, "correction_for_the_hole's_images_already_included_eV": 2.61}}, {"line": "O 1s", "atom": "O3", "which_is": "O in EtCOOH, bonded to H and C", "atoms_like_it_with_itself": 1, "bond_lengths_ang": {"H": [0.97], "C": [1.39]}, "height_over_the_clean_face's_outermost_heavy_atom_ang": 2.1, "binding_energy_eV": {"r²SCAN": 537.22, "HSE06": 537.13, "PBEsol": 537.21}, "shifts": [{"from": "free EtCOOH's O bonded to H and C", "eV": {"r²SCAN": -2.79, "HSE06": -2.89, "PBEsol": -2.8}, "initial-state_part_in_r²SCAN_eV": -0.38, "final-state_part_in_r²SCAN_eV": -2.41}], "in_r²SCAN": {"bader_charge_without_and_with_the_hole_e": [-1.21, -0.77], "species'_gain_of_bader_electrons_with_the_hole": 0.37, "correction_for_the_hole's_images_already_included_eV": 2.7}}, {"line": "C 1s", "atom": "C4", "which_is": "C in EtCOOH, bonded to 2 H and 2 C", "atoms_like_it_with_itself": 1, "bond_lengths_ang": {"H": [1.09, 1.1], "C": [1.51, 1.52]}, "height_over_the_clean_face's_outermost_heavy_atom_ang": 2.4, "binding_energy_eV": {"r²SCAN": 289.5, "HSE06": 289.47, "PBEsol": 289.52}, "shifts": [{"from": "free EtCOOH's C bonded to 2 H and 2 C", "eV": {"r²SCAN": -1.94, "HSE06": -2.01, "PBEsol": -1.94}, "initial-state_part_in_r²SCAN_eV": -0.08, "final-state_part_in_r²SCAN_eV": -1.86}], "in_r²SCAN": {"bader_charge_without_and_with_the_hole_e": [-0.02, -1.06], "species'_gain_of_bader_electrons_with_the_hole": 0.28, "correction_for_the_hole's_images_already_included_eV": 2.91}}, {"line": "C 1s", "atom": "C5", "which_is": "C in EtCOOH, bonded to 3 H and C", "atoms_like_it_with_itself": 1, "bond_lengths_ang": {"H": [1.09, 1.09, 1.1], "C": [1.52]}, "height_over_the_clean_face's_outermost_heavy_atom_ang": 2.7, "binding_energy_eV": {"r²SCAN": 289.62, "HSE06": 289.58, "PBEsol": 289.58}, "shifts": [{"from": "free EtCOOH's C bonded to 3 H and C", "eV": {"r²SCAN": -1.32, "HSE06": -1.37, "PBEsol": -1.37}, "initial-state_part_in_r²SCAN_eV": 0.26, "final-state_part_in_r²SCAN_eV": -1.58}], "in_r²SCAN": {"bader_charge_without_and_with_the_hole_e": [0.1, -1.09], "species'_gain_of_bader_electrons_with_the_hole": 0.18, "correction_for_the_hole's_images_already_included_eV": 3.02}}, {"line": "Si 2p3/2", "atom": "Si6", "which_is": "surface Si bonded to 3 Si, and to O of the species", "atoms_like_it_with_itself": 1, "bond_lengths_ang": {"Si": [2.34, 2.35, 2.35], "species O": [1.7]}, "height_over_the_clean_face's_outermost_heavy_atom_ang": -0.4, "binding_energy_eV": {"r²SCAN": 104.67, "HSE06": 104.71, "PBEsol": 104.72}, "shifts": [{"from": "the substrate's own line", "eV": {"r²SCAN": 0.43, "HSE06": 0.41, "PBEsol": 0.38}, "initial-state_part_in_r²SCAN_eV": 0.18, "final-state_part_in_r²SCAN_eV": 0.25}], "in_r²SCAN": {"bader_charge_without_and_with_the_hole_e": [0.81, -0.32], "correction_for_the_hole's_images_already_included_eV": 2.35}}, {"line": "Si 2p3/2", "atom": "Si7", "which_is": "surface Si bonded to 3 Si, and to C of the species", "atoms_like_it_with_itself": 1, "bond_lengths_ang": {"Si": [2.33, 2.34, 2.34], "species C": [2.03]}, "height_over_the_clean_face's_outermost_heavy_atom_ang": -0.4, "binding_energy_eV": {"r²SCAN": 104.12, "HSE06": 104.19, "PBEsol": 104.23}, "shifts": [{"from": "the substrate's own line", "eV": {"r²SCAN": -0.13, "HSE06": -0.11, "PBEsol": -0.11}, "initial-state_part_in_r²SCAN_eV": -0.2, "final-state_part_in_r²SCAN_eV": 0.07}], "in_r²SCAN": {"bader_charge_without_and_with_the_hole_e": [0.6, -0.95], "correction_for_the_hole's_images_already_included_eV": 2.38}}], "agreement_of_the_functionals": {"shifts_whose_sign_they_agree_on": 7, "shifts_whose_sign_they_disagree_on": 0, "their_mean_span": "0.11 eV, or 6% of the shifts' mean size"}, "clean_face's_top_atoms'_binding_energies_in_r²SCAN_eV": ["Si bonded to 3 Si, 0.0 Å deep: 103.74", "Si bonded to 4 Si, 1.5 Å deep: 104.27", "Si bonded to 3 Si, 0.7 Å deep: 104.46"], "structure": {"about": "In Å, with z along the outward normal. The atoms with lines are numbered, and the rest of the species and the slab's nearest atoms follow.", "cell_ang": [[10.872, 0.0, 0.0], [0.0, 10.872, 0.0], [0.0, 0.0, 23.0]], "atoms": ["O1 0.00 0.00 0.00", "C2 -1.09 0.91 0.24", "O3 -2.14 0.22 0.84", "C4 -0.66 2.04 1.15", "C5 -1.77 3.04 1.40", "Si6 0.19 -0.15 -1.68", "Si7 -1.49 1.48 -1.66", "H -1.41 3.86 2.03", "H -2.12 3.48 0.47", "H -2.62 2.57 1.89", "H 0.21 2.52 0.69", "H -0.31 1.58 2.08", "H -2.17 -0.68 0.47", "Si -3.34 0.65 -2.80", "Si -0.62 3.35 -2.77", "Si 2.05 0.82 -2.73", "Si -0.78 -2.01 -2.75", "Si -2.43 -2.95 -1.29", "Si -4.04 -1.42 -2.00", "Si 1.46 4.06 -2.00", "Si 0.72 2.03 -4.25", "Si 3.00 2.47 -1.28", "Si -1.99 -0.68 -4.27"]}, "run_times": ["the ground state of a slab in VASP, in PBEsol and then r²SCAN, with its answer to a field (83 atoms): 499 s on 16 vCPUs (AMD EPYC).", "the ground state of a slab in VASP, in PBEsol and then r²SCAN and then HSE06 (83 atoms): 641 s on 16 vCPUs (AMD EPYC).", "a core hole of a slab in VASP, in PBEsol and then r²SCAN, 7 runs (83 atoms): 173 to 357 s each on 16 vCPUs (AMD EPYC).", "a core hole of a slab in VASP, in PBEsol and then r²SCAN and then HSE06, 7 runs (83 atoms): 273 to 375 s each on 16 vCPUs (AMD EPYC, Intel Xeon)."]}